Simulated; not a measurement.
{"formula": "TiMo5Ga2", "space_group": "P-4m2", "property": "electric field gradients and quadrupole couplings", "method": {"name": "r²SCAN", "program": "dft", "known_error": "In our tests on 74 crystals, 83 quadrupole couplings of various elements lay typically 10% from the measured ones, and within 25% four times in five, though small ones can be far off."}, "notes": ["The gradients are for atoms at rest. Vzz is the tensor's principal value of largest size. A coupling is the size of eQVzz/h, for the isotope's tabulated quadrupole moment Q (Stone, IAEA, INDC(NDS)-0833, 2021). A site's number counts its element's sites in the structure's order."], "caution": "Some of these results are doubtful; see the notes after them.", "structure": {"cell": {"a": 4.968, "c": 4.91}, "sites": [["Ti", "1a", 0, 0, 0], ["Mo", "1d", 0, 0, 0.5], ["Mo", "4k", 0.2504, 0.5, 0.254], ["Ga", "2g", 0, 0.5, 0.7542]], "relaxed_in": "r²SCAN", "starting_structure": "a calculated one from the Open Quantum Materials Database"}, "values": {"sites": {"Ti": {"Vzz_1e21_V_per_m2": 0.92, "asymmetry": 0.0, "isotope": "49Ti", "quadrupole_coupling_size_MHz": 5.47, "highest_NQR_line_MHz": 1.17}, "Mo1": {"Vzz_1e21_V_per_m2": 13.9, "asymmetry": 0.0, "isotope": "95Mo", "quadrupole_coupling_size_MHz": 7.41, "highest_NQR_line_MHz": 2.22}, "Mo2": {"Vzz_1e21_V_per_m2": 8.41, "asymmetry": 0.04, "isotope": "95Mo", "quadrupole_coupling_size_MHz": 4.48, "highest_NQR_line_MHz": 1.34}, "Ga": {"Vzz_1e21_V_per_m2": -0.67, "asymmetry": 0.01, "Vzz_axis": "along c", "isotope": "69Ga", "quadrupole_coupling_size_MHz": 2.78, "highest_NQR_line_MHz": 1.39}}}, "ground_state": {"method": "r²SCAN", "program": "dft", "energy_above_hull_meV_per_atom": 5, "magnetic_order": "none"}, "notes_on_the_results": {"notes": ["By Löwdin's projections, Ga's p orbital along the axis of Vzz holds 0.86 electrons, and the two across it 0.86 each on average. These counts move charge from anions to cations, so they compare only between sites with like neighbours, and to about 0.03 electron. In our tests an imbalance of under 0.2 electron followed the gradient poorly.", "At Ti, Mo1 and Mo2, a coarser mesh of k-points may change the gradient by up to a quarter, or by 0.04 × 10²¹ V/m² where it is small."]}, "run_times": {"this_property": ["r²SCAN single point with electric field gradients (8 atoms, 3,168 k-points): 19 s on 16 vCPUs (AMD EPYC).", "r²SCAN single point with electric field gradients (8 atoms, 1,458 k-points): 42 s on 4 vCPUs (AMD EPYC).", "r²SCAN single point (8 atoms, 686 k-points): 27 s on 4 vCPUs (AMD EPYC).", "Together these used 9.7 vCPU-minutes."]}}